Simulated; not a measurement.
{"formula": "YCuTeS", "space_group": "P2_1/c", "property": "point defect", "of": {"defect": "Mg on Cu's site"}, "method": {"name": "r²SCAN supercell at one k-point, searched from several starting structures in PBEsol, corrected for its size, and set against HSE06's band edges", "program": "VASP 6.6.1, with our DFT code for the band edges and the permittivity, and pydefect 0.10.1 for the correction"}, "notes": ["Charges from +1 to −1 were calculated, in a supercell of 48 atoms whose images lie 9.7 Å apart. There, at one mean-value k-point, away from Γ, VASP relaxed ten defect structures with PBEsol, and then, with r²SCAN, the best at each charge that the defect held. A relaxation stops, often at its first step in the second functional, once it is predicted to gain under 4 meV more in the first or 8 meV in the second, and that gain is counted. One that runs out of steps may have up to 50 meV left. The size correction (after Kumagai and Oba) uses a static permittivity of 20 to 37 by axis.", "Only the nearest neighbours are listed, so longer bonds may be left out.", "The remaining notes are on the crystal's structure and ground state.", "r²SCAN puts Cu's and Ag's filled d levels too high, so such a compound's gap is typically 0.6 to 1.1 eV too narrow, and can close.", "With spin–orbit coupling a gap in r²SCAN is usually too narrow, so it needn't be nearer the real one than the gap without."], "caution": "Some of these results are doubtful; see the notes after them.", "values": {"host_band_gap_eV": 1.13, "stable_charges": [1, 0], "transition_levels": [{"charges": "+1/0", "above_valence_band_eV": 1.12, "below_conduction_band_eV": 0.01, "kind": "shallow donor"}], "formation_energy_with_fermi_level_at_valence_band_top_eV": {"+1": 0.47, "0": 1.6}, "formation_energy_with_fermi_level_in_mid_gap_eV": 1.04, "growth_for_these_energies": {"favours_the_defect": "most", "chemical_potentials_from_elements_at_0_K_eV": {"Mg": -1.95, "Cu": 0.0}, "in_equilibrium_with": ["the phases into which the crystal would decompose, in its place", "elemental Cu", "solid Cu₇Te₄ from OQMD", "solid Y₂TeS₂ from the Materials Project", "solid MgS from the Materials Project", "solid Y₂Te₃ from the Materials Project"]}}, "structure": {"cell": {"a": 6.309, "b": 7.42, "c": 7.441, "beta": 92.73}, "sites": [["Y", "4e", 0.1377, 0.0227, 0.2699], ["Cu", "4e", 0.4229, 0.6543, 0.4637], ["Te", "4e", 0.3791, 0.1115, 0.7242], ["S", "4e", 0.0774, 0.7322, 0.4993]], "relaxed_in": "r²SCAN", "starting_structure": "a guess, made by putting other elements into another crystal's structure, and relaxing or resizing it with learned potentials"}, "ground_state": {"method": "r²SCAN", "program": "our DFT code", "energy_above_hull_meV_per_atom": 35, "magnetic_order": "none"}, "notes_on_the_results": {"notes": ["Aligned by the mean electrostatic potential, HSE06's valence-band top lies 0.40 eV below r²SCAN's, and its conduction-band bottom 0.03 eV above r²SCAN's, whose gap is 0.71 eV with the supercell's settings. These values leave out spin–orbit coupling, which narrows the ground state's gap by 0.10 eV. Unless it is said below, a deep level stays put while those edges move, so its depth changes by that edge's shift.", "The level (+1/0) is shallow: no deeper state of its electron was found by a search that began in PBEsol, and a hydrogen-like model with a calculated band mass of 0.45 free-electron masses binds it by under 0.01 eV.", "At a charge of +1, it has 1 S at 2.35 Å, 3 Te at 2.61 to 2.80 Å and 1 Cu at 2.74 Å, where Cu had 1 S at 2.28 Å, 1 Cu at 2.54 Å and 3 Te at 2.59 to 2.66 Å.", "These energies put the crystal 35 meV per atom above its competing phases of other formulas, so it is taken as level with them, which narrows the chemical potentials' range or fixes them.", "At a charge of −1 the extra electrons spread widely from each of the search's usual starting structures that settled in PBEsol, whose conduction band lies too low. So four distorted starting structures were relaxed again at a k-point where that band lies 0.26 eV higher. None gave a settled structure with those electrons localised in the gap. A DX centre isn't ruled out."], "on_the_method": {"known_error": "Twenty donors' levels were 0.15 eV from measured ones on average, but the seven deeper than 0.1 eV were 0.4 off and the worst 1.4; formation energies were 0.5 eV off for Schottky and Frenkel pairs, nearly all in halides, and a like calculation of neutral oxygen vacancies was 0.8 eV off."}}, "run_times": {"this_property": ["Our DFT code, r²SCAN single point (16 atoms, 36 k-points): 15 s on 4 vCPUs (Intel Xeon).", "Our DFT code, HSE06 single point with band energies (16 atoms, 54 k-points, bands at 1 k-point): 4.4 min on 16 vCPUs (AMD EPYC).", "Our DFT code, HSE06 single point (16 atoms, 54 k-points): 3.6 min on 16 vCPUs (AMD EPYC).", "Our DFT code, r²SCAN single point with band energies (16 atoms, 54 k-points, bands at 4 k-points): 19 s on 4 vCPUs (Intel Xeon).", "Our DFT code, r²SCAN DFPT Γ-point phonons, permittivity and Born charges with their ground state (16 atoms, 108 k-points, 441-point k-mesh for the density and further k-points of its own for the field's response): 6.4 min on 16 vCPUs (AMD EPYC).", "pydefect, finite-size charge corrections, 9 runs: 2 to 3 s each on 4 vCPUs, summing to 19 s.", "Its runs, timed or not, include those on the perfect crystal, and any on an element, but not those behind its hull of competing phases."]}}